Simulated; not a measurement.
{"formula": "CuGaTeSe", "space_group": "Cc", "property": "electric field gradients and quadrupole couplings", "method": {"name": "r²SCAN+rVV10", "program": "dft", "known_error": "In our tests on 74 crystals, 83 quadrupole couplings of various elements lay typically 10% from the measured ones, and within 25% four times in five, though small ones can be far off."}, "notes": ["The gradients are for atoms at rest. Vzz is the tensor's principal value of largest size. A coupling is the size of eQVzz/h, for the isotope's tabulated quadrupole moment Q (Stone, IAEA, INDC(NDS)-0833, 2021).", "Spin–orbit coupling is left out, which can move the gradients at and beside Te. In our tests it moved some heavy elements' by next to nothing, and Bi's in Bi₂Se₃ by over half.", "The remaining notes are on the crystal's structure and ground state.", "r²SCAN+rVV10 puts Cu's and Ag's filled d levels too high, so such a compound's gap is typically 0.6 to 1.1 eV too narrow, and can close."], "caution": "Some of these results are doubtful; see the notes after them.", "structure": {"cell": {"a": 8.189, "b": 8.187, "c": 7.026, "beta": 125.01}, "sites": [["Cu", "4a", 0, 0.138, 0], ["Ga", "4a", 0.0242, 0.3854, 0.4995], ["Te", "4a", 0.1337, 0.1195, 0.7503], ["Se", "4a", 0.1417, 0.3725, 0.2492]], "relaxed_in": "r²SCAN+rVV10", "starting_structure": "a calculated one from the Open Quantum Materials Database"}, "values": {"sites": {"Cu": {"Vzz_1e21_V_per_m2": 1.1, "asymmetry": 0.69, "Vzz_axis": "at 79° to its shortest bond (to Se)", "isotope": "63Cu", "quadrupole_coupling_size_MHz": 5.83, "highest_NQR_line_MHz": 3.14}, "Ga": {"Vzz_1e21_V_per_m2": -0.39, "asymmetry": 0.57, "isotope": "69Ga", "quadrupole_coupling_size_MHz": 1.61, "highest_NQR_line_MHz": 0.849}, "Te": {"Vzz_1e21_V_per_m2": -28.1, "asymmetry": 0.66}, "Se": {"Vzz_1e21_V_per_m2": -16.0, "asymmetry": 0.88}}}, "ground_state": {"method": "r²SCAN+rVV10", "program": "dft", "energy_above_hull_meV_per_atom": 14, "magnetic_order": "none"}, "notes_on_the_results": {"notes": ["By Löwdin's projections, Cu's d orbitals hold 9.83 electrons, and dxy + dx²−y² − (dxz + dyz)/2 − dz² is 0.00, with z along the axis of Vzz. These counts move charge from anions to cations, so they compare only between sites with like neighbours, and to about 0.03 electron. A positive imbalance makes Vzz more positive, but uneven p orbitals, which aren't counted, often outweigh it.", "Where the asymmetry is near 1, Vzz's sign and axis say little."]}, "run_times": {"this_property": ["r²SCAN+rVV10 single point with electric field gradients (8 atoms, 200 k-points): 53 s on 4 vCPUs (Intel Xeon).", "r²SCAN+rVV10 single point (8 atoms, 200 k-points): 49 s on 4 vCPUs (AMD EPYC).", "Together these used 6.8 vCPU-minutes."]}}